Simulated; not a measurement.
{"formula": "Sc3Hf4ZrN8", "space_group": "R-3m", "property": "plasma frequency and Fermi velocity", "method": {"name": "r²SCAN", "program": "The DFT code and BoltzTraP2 26.3.1", "known_error": "In our tests on 28 metals, its plasma frequencies missed the measured ones by 13% in the median and were mostly too high, most of all in the magnets Fe and FeSn, at 1.7 and 2.6 times the measured."}, "notes": ["BoltzTraP2 interpolated the bands from 13131 irreducible k-points. The sums over the Fermi surface are at 300 K, without spin–orbit coupling. The plasma frequency is Drude's, unscreened. All electrons are taken to have one mean free path λ, which isn't calculated. Correlations that make electrons heavier are left out."], "values": {"plasma_frequency_eV": 6.5, "rms_fermi_velocity_1e5_m_per_s": 8.61, "resistivity_times_mean_free_path_1e-16_ohm_m2": 10.5, "lowest_plasma_frequency_eV": 6.39, "highest_plasma_frequency_eV": 6.7, "resistivity_times_mean_free_path_along_best_axis_1e-16_ohm_m2": 10.1, "resistivity_times_mean_free_path_along_worst_axis_1e-16_ohm_m2": 10.8}, "structure": {"cell": {"a": 6.394, "c": 15.667}, "sites": [["Sc", "9d", 0.5, 0, 0.5], ["Hf", "3a", 0, 0, 0], ["Hf", "9e", 0.5, 0, 0], ["Zr", "3b", 0, 0, 0.5], ["N", "6c", 0, 0, 0.2517], ["N", "18h", 0.1657, 0.8343, 0.0816]], "relaxed_in": "r²SCAN", "starting_structure": "a calculated one from the Alexandria database"}, "ground_state": {"method": "r²SCAN", "program": "dft", "energy_above_hull_meV_per_atom": 10, "magnetic_order": "none"}, "notes_on_the_results": {"notes": ["The plasma frequency is 6.39 eV in the ab plane and 6.70 along c, with a root mean square of 6.50. On their own k-mesh, these sums have 0.25 states per eV and atom at the Fermi level.", "The resistivity times λ is 10.8 × 10⁻¹⁶ Ω m² in the ab plane and 10.1 along c, with a harmonic mean of 10.5."]}, "run_times": {"this_property": ["r²SCAN single point with band energies, 26 runs (16 atoms, 6×6×6 k-mesh): from 8 s (bands at 49 k-points) to 63 s (bands at 1,459 k-points) on 16 vCPUs (AMD EPYC), summing to 18 min.", "BoltzTraP2, band interpolation and Boltzmann transport, 5 runs (16 atoms, 6 bands): from 9 s (49 irreducible k-points) to 54 s (2,255 irreducible k-points) on 4 vCPUs (AMD EPYC), summing to 1.8 min.", "BoltzTraP2, band interpolation and Boltzmann transport, 2 runs (16 atoms, 6 bands): 2.5 min (6,181 irreducible k-points) and 23 min (13,131 irreducible k-points) on 32 vCPUs (AMD EPYC).", "Together these used 18 vCPU-hours."]}}